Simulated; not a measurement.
{"formula": "Cu2MoO4", "space_group": "Fd-3m", "property": "refractive index and optical absorption", "method": {"name": "r²SCAN by independent particles, moved to HSE06's gap, without excitons, local fields, phonons or spin–orbit coupling", "program": "dft", "known_error": "In our tests on 54 crystals with direct gaps over 1.2 eV, it missed the refractive index measured below the gap by 3% on average, while Abbe numbers were about a quarter too high, and absorption near the edge was often only half the measured."}, "notes": ["The onsets share the error of HSE06's gap. In our tests on nine compounds of Cu with an early transition metal, HSE06 was usually too wide, by 0.3 eV on average, and in two such oxides of Ag it was within 0.25.", "The remaining notes are on the crystal's structure and ground state.", "r²SCAN binds monovalent Cu in oxides too weakly against divalent Cu and the metal, by about 0.1 eV for each Cu atom in our test against measurement. So it makes Cu₂O unstable against CuO and Cu, though the real one is stable.", "r²SCAN puts Cu's and Ag's filled d levels too high, so such a compound's gap is typically 0.8 to 1.5 eV too narrow, and can close."], "caution": "Some of these results are doubtful; see the notes after them.", "values": {"refractive_index_at_long_wavelengths": 3.06, "electronic_permittivity": 9.34, "refractive_index_at_589_nm": 4.29, "abbe_number": null, "onset_of_direct_absorption_at_1_per_μm_eV": 1.99, "onset_above_band_gap_eV": 0.0, "onset_of_direct_absorption_at_10_per_μm_eV": 2.11, "direct_absorption_at_589_nm_per_μm": 9.9, "efficiency_of_an_ideal_solar_cell_0.5_μm_thick_by_direct_absorption_percent": 22.9}, "structure": {"origin_choice": 2, "cell": {"a": 8.577}, "sites": [["Cu", "16c", 0, 0, 0], ["Mo", "8b", 0.375, 0.375, 0.375], ["O", "32e", 0.2531, 0.2531, 0.2531]], "relaxed_in": "r²SCAN", "starting_structure": "a calculated one from the Open Quantum Materials Database"}, "ground_state": {"method": "r²SCAN", "program": "dft", "energy_above_hull_meV_per_atom": 104, "magnetic_order": "none"}, "notes_on_the_results": {"notes": ["Every transition is moved up by 0.96 eV, which makes the least direct gap 1.99 eV, as in HSE06. That is also its band gap.", "The transition across r²SCAN's least direct gap, at Γ, is weak: its Kane energy 2|p|²/m is 0.46 eV, as a mean over polarisations. Several states lie at each end, and the Kane energy is summed over those at one end. No transition at that point up to 3.0 eV higher has a mean Kane energy of 1 eV.", "Up to 9 eV, the mean ε₂, smoothed, has peaks of 16 at 2.8 eV, 12 at 3.8 eV, 5.6 at 6.7 eV and 3.9 at 7.4 eV.", "Light of 589 nm lies above the direct gap, so the index there is the real part of a complex one, which we haven't tested and which can change fast with the wavelength. The index doesn't rise from 656 nm to 486, where it is 3.84 and 3.82, so it has no Abbe number.", "Sunlight (AM1.5G) offers 14.8 mA/cm² above the band gap of 1.99 eV, of which a film 500 nm thick on a mirror, with no reflection at its front, absorbs 14.7. With only the radiative loss of a perfect absorber with that gap, a film's efficiency would be 22.9%."]}, "run_times": {"this_property": ["HSE06 single point with band energies (14 atoms, 5×5×5 k-mesh, bands at 4 k-points): 33 s on 16 vCPUs (Intel Xeon).", "r²SCAN single point with independent-particle optics, 2 runs (14 atoms, 5×5×5 k-mesh): 13 s (1 k-point for the optics, 28 empty bands) and 96 s (48 empty bands) on 4 vCPUs (AMD EPYC).", "Together these used 16 vCPU-minutes."]}}